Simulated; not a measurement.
{"formula": "CrSe2", "space_group": "P-3m1", "property": "one free layer's structure and bands, and the energy to peel it off the crystal", "method": {"name": "r²SCAN+rVV10", "program": "dft", "known_error": "Layers with moments or a Hubbard U are all but untested against measurement, and in our tests of r²SCAN+rVV10 on others its exfoliation energies lay within the wide scatter of measurements for three crystals and 35% under the one measurement for a fourth, and of gapless layers only graphene has been compared, whose work function it put 0.3 eV too low."}, "notes": ["Energies are for each Å² that the layer has in the crystal.", "The layer's values leave out spin–orbit coupling.", "The free layer keeps the order of spins that it has within the crystal, and no other was tried.", "r²SCAN can give a metal moments that the real one lacks, so the layer's may be false, and so may the bands that it has with them.", "The shortest contact between the crystal's layers is Se–Se.", "The layer was relaxed with about 14 Å of vacuum between its images, keeping its symmetry, and wasn't tested for distortions or unstable vibrations. Its cell is converged to about 0.3% by its stress, with any steps made between relaxations in fixed cells.", "The space group and the ground state are the bulk crystal's, as are the sizes of the errors in the later notes, though their warnings about the method hold for the layer too.", "The remaining notes are on the crystal's structure and ground state.", "Without a U, r²SCAN+rVV10 can turn an insulating sulfide or selenide with moments into a metal, as r²SCAN did GaV₄S₈ in our tests, though most such metals had no gap in HSE06 either.", "r²SCAN+rVV10 can give a metal moments that are too large, or that the real one lacks, and can choose the wrong order.", "r²SCAN's large moments on Cr made several metals' volumes over 5% too large in our tests."], "values": {"exfoliation_energy_meV_per_Å2": 29.4, "exfoliation_energy_meV_per_atom": 105, "layer_band_gap_eV": 0.0, "layer_states_at_fermi_level_per_eV_per_atom": 0.59, "layer_work_function_eV": 6.06, "layer_magnetic_order": "ferromagnetic", "layer_net_moment_μB_per_formula_unit": 2.29, "layer_thickness_between_outermost_nuclei_Å": 3.01, "layer_strain_when_freed_percent": {"least": -2.6, "greatest": -2.4}, "layer_spacing_in_the_crystal_Å": 5.67, "shortest_contact_between_layers_Å": 3.46}, "structure": {"free_layer": {"layer_group_in_its_standard_setting": "p-3m1", "cell": {"a": 3.428, "b": 3.428, "gamma": 120.0}, "columns": ["element", "x", "y", "height_Å", "moment_within_its_sphere_μB"], "atoms": [["Cr", 0.0, 0.0, 0.0, 2.62], ["Se", 0.3333, 0.6667, -1.506, -0.2], ["Se", 0.6667, 0.3333, 1.506, -0.2]], "relaxed_in": "r²SCAN+rVV10"}, "bulk_crystal": {"cell": {"a": 3.516, "c": 5.671}, "sites": [["Cr", "1a", 0, 0, 0], ["Se", "2d", "1/3", "2/3", 0.253]], "relaxed_in": "r²SCAN+rVV10", "starting_structure": "a calculated one from the Alexandria database"}}, "ground_state": {"method": "r²SCAN+rVV10", "program": "dft", "energy_above_hull_meV_per_atom": 43, "magnetic_order": "ferromagnetic"}, "notes_on_the_results": {"notes": ["The remaining notes are on the crystal's structure and ground state.", "The crystal's relaxation began in space group C2/m with 6 atoms in the primitive cell, and ended within 0.03 Å of the higher symmetry of space group P-3m1."]}, "run_times": {"this_property": ["r²SCAN+rVV10 single point, 7 runs (6 atoms, spin-polarised): from 26 s (144 k-points, cell with vacuum) to 1.9 min (1,728 k-points) on 16 vCPUs, summing to 8.7 min.", "r²SCAN+rVV10 single point (3 atoms, 256 k-points, spin-polarised, cell with vacuum): 12 s on 4 vCPUs (Intel Xeon).", "r²SCAN+rVV10 relaxation in a fixed cell, 5 runs (6 atoms, 144 k-points, spin-polarised, cell with vacuum): from 9 s to 31 s (both of those: 3 steps) on 16 vCPUs, summing to 96 s.", "r²SCAN+rVV10 single point with band energies (3 atoms, 256 k-points, bands at 168 k-points, spin-polarised, cell with vacuum): 12 s on 16 vCPUs (Intel Xeon).", "Together these used 2.8 vCPU-hours."]}}